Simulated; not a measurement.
{"fragment": "C2H5", "formula": "C2H5", "covered_by": "CH2CHCHCH2*, 2 in the cell, or 2.0 a nm²", "face": "Ru(0001)", "about": "Part of a network of reactions for the thermal atomic layer deposition of Ru on itself. The slab was cut from the crystal at rev-vdW-DF2's lattice (a = 2.711, c = 4.276 Å), and is 6.4 Å thick, with its lowest 50% of atoms held. In rev-vdW-DF2's tests of this slab with Cl, CO and an adatom, a finer k-mesh than the energies' moved an energy of adsorption by up to 0.01 eV (0.5%), a wider cell (where the site was the same) by 0.01 eV (0.6%), and more held layers by 0.07 eV (3.3%), where the percentages are of those energies' mean size.", "method": "Plane-wave PAW DFT in our DFT code. rev-vdW-DF2 made the structures and vibrations, from starts that learned potentials proposed, and r²SCAN+rVV10, optB88-vdW and RPBE are single points on those structures. optB88-vdW is close kin to rev-vdW-DF2, so their agreement shows little. RPBE has no dispersion, so it binds large fragments too weakly, to the slab and to each other. A star marks what is adsorbed. Energies are electronic, with no zero-point energy unless they say so. PET-MAD ran with D3 dispersion. The slab is Ru64, with its lowest 32 atoms held, in a cell of 1.02 nm² by 22.5 Å, with a dipole correction. Its k-mesh is 2×2 shifted for structures and 3×3 shifted for energies, which are extrapolated from a Gaussian smearing of 0.2 eV. Each energy had a search for lower electronic states. rev-vdW-DF2's also tested for a magnet, and the other methods have spin only where it found one. In a bond or a structure the slab's atoms are marked (s) and the layer's (l), and z is from the slab's highest atom under the layer alone. Atoms count as bonded within 1.22 times the sum of their covalent radii plus 0.1 Å, and hollows of different stacking aren't told apart. Wavenumbers are with the slab held still, so by the reduced mass the stretch of a bond to one of its atoms is too low, by up to about half where that atom is much the lighter. The layer is held still too, so the stretch of a heavy atom's bond to one of its light atoms can be several times too low. The layer's copies are spectators, and whatever the equation names is added to them. Every structure has that same count, which stay whole on the slab but are arranged anew, and its energy is taken against the layer alone, as its own search arranged it, which needn't be the lowest way. What is added can squeeze the spectators into the rest of a small cell, which can cost more than on a wide face at this coverage. Only a metal atom that is added, bare or in a complex, may bond to spectators, and not if one of its ligands is their like. Any other bond to one counts as another species, and so as another step. Whether such a layer would form, or last at a process's temperature, isn't tested here.", "the_layer_alone_in_rev-vdW-DF2": {"copies_by_their_bonds": {"C to 1 Ru (×2); C to 2 Ru; C to 3 Ru": 2}}, "known_errors": ["Against 9 binding energies of H, O and small molecules on Ru, Rh and Ir, derived from measurements, the mean absolute error was 0.33 eV (29% of the mean size) in rev-vdW-DF2, 0.49 (43%) in r²SCAN+rVV10, 0.33 (29%) in optB88-vdW and 0.29 (25%) in RPBE. In rev-vdW-DF2, all of them were too strong. RPBE's error is mostly that of NH₃ and two alkanes, which it binds too weakly or not at all. In rev-vdW-DF2, 7 differences between them of over 0.2 eV (0.61 on average) were 25% off, and 100% had the right sign. So rev-vdW-DF2 missed our pass mark (0.2 eV and 25%, with differences under 50% off and 85% right in sign). Trends between faces are barely tested. No measured case had a halogen, a precursor or a large ligand, or was on Mo or a compound.", "That check is of clean faces. Among spectators only two values were checked, water's binding among O on Ru and CO's barrier to burning among O on Rh (with 0.44 of a layer, against the measured 0.5), and the mean absolute error was 0.18 eV (20% of the mean size) in rev-vdW-DF2, 0.33 (37%) in r²SCAN+rVV10, 0.18 (21%) in optB88-vdW and 0.27 (30%) in RPBE. These are too few for a pass.", "A lower arrangement may exist. A fragment that is no step's reactant has seldom had such a start.", "Of 161 random states and tops on covered faces, a search twice as long from another seed found one lower by over 0.1 eV for 29 (18%), by 1.12 eV at most, and only a higher one for 25. It found one for 1 of the 2 that had none.", "In 14 random cases with no spin in the narrower cells, VASP's r²SCAN+rVV10 gave the saddles' heights over their two ends within 0.008 eV of this program's on average (1.0% of their mean size), and 0.04 eV at worst."], "search": "The learned potential PET-MAD relaxed 72 starts, and then 32 changes to the lowest. Some were set aside, as a spectator broke up (9 starts); it bonded to a spectator (5 starts); it broke up (2 starts). Another learned potential relaxed the lowest again. DFT relaxed 5 of the proposed structures.", "reaction": "2 CH4(g) → C2H5* + 1.5 H2(g)", "its_energy_eV": {"covered": {"rev-vdW-DF2": 0.89, "r²SCAN+rVV10": 0.91, "optB88-vdW": 0.9, "RPBE": 1.88, "range": "0.99 eV, 86% of their mean size (0.02 eV without RPBE)", "signs": "agree"}, "clean": {"rev-vdW-DF2": 0.74, "r²SCAN+rVV10": 0.72, "optB88-vdW": 0.82, "RPBE": 1.64}}, "rise_from_the_clean_face_eV": {"rev-vdW-DF2": 0.15, "r²SCAN+rVV10": 0.19, "optB88-vdW": 0.07, "RPBE": 0.25, "range": "0.18 eV, 109% of their mean size (0.12 eV without RPBE)", "signs": "agree"}, "in_rev-vdW-DF2": {"bonded": "C to 3 Ru; H to 1 Ru (×2)", "bonded_on_the_clean_face": "C to 3 Ru; H to 1 Ru (×2)", "bonds_to_the_slab_Å": {"C1–Ru(s)": [2.18, 2.38, 2.43], "H2–Ru(s)": [2.0], "H3–Ru(s)": [1.96]}, "own_bonds_Å": {"C1–H2": 1.15, "C1–H3": 1.16, "C1–C4": 1.54, "C4–H5": 1.1, "C4–H6": 1.1, "C4–H7": 1.1}, "bader_charge_e": -0.31, "bader_charges_e": {"C1": -0.28, "H2": -0.04, "H3": -0.03, "C4": 0.04, "H5": 0.01, "H6": -0.01, "H7": -0.0}, "work_function_eV": {"the_layer_alone": 3.98, "with_it": 3.76}, "wavenumbers_cm-1": "85 129 197 205 311 343 605 945 959 972 1180 1298 1336 1343 1422 1429 2343 2418 2898 2977 3009", "to_the_nearest_spectators_Å": ["H2–H(l) 2.35", "H3–H(l) 2.44"], "structure_Å": "C1 0.00 0.00 1.71; H2 -0.18 -1.13 1.86; H3 -1.07 0.42 1.86; C4 0.76 0.46 2.97; H5 0.86 1.56 2.97; H6 0.22 0.15 3.89; H7 1.77 0.03 2.99; Ru(s) -0.12 -1.66 -0.07; Ru(s) -1.46 0.69 -0.04; Ru(s) 1.18 0.65 -0.01; H(l) 0.98 -3.05 2.56; H(l) -3.00 -0.85 2.63"}, "run_times": ["a search for a fragment's layers with the learned potential PET-MAD (124 atoms): 1,649 s on 16 vCPUs (AMD EPYC).", "anneals by molecular dynamics, and relaxations with a learned potential, and not DFT (84 atoms): 85 s on one shared H100.", "relaxations with a learned potential, and not DFT, 2 runs (84 to 91 atoms): 1 to 2 s each on one shared H100.", "rev-vdW-DF2 relaxation of a slab in our DFT code, 9 runs (84 to 91 atoms): 66 to 439 s each on 16 vCPUs (AMD EPYC, Intel Xeon).", "rev-vdW-DF2 single point on a slab in our DFT code, with a search for lower electronic states, 4 runs (84 to 91 atoms): 41 to 842 s each on 16 vCPUs (AMD EPYC, Intel Xeon).", "a search for a fragment's poses with the learned potential PET-MAD (71 atoms): 97 s on 16 vCPUs (AMD EPYC).", "a search for a fragment's poses among spectators with the learned potential PET-MAD (91 atoms): 367 s on 16 vCPUs (Intel Xeon).", "r²SCAN+rVV10 single point on a slab in our DFT code, with a search for lower electronic states, 2 runs (84 to 91 atoms): 284 to 380 s each on 16 vCPUs (Intel Xeon).", "optB88-vdW single point on a slab in our DFT code, with a search for lower electronic states, 2 runs (84 to 91 atoms): 76 to 190 s each on 16 vCPUs (AMD EPYC, Intel Xeon).", "RPBE single point on a slab in our DFT code, with a search for lower electronic states, 2 runs (84 to 91 atoms): 57 to 71 s each on 16 vCPUs (AMD EPYC, Intel Xeon).", "rev-vdW-DF2 force constants of an adsorbate by finite differences in our DFT code, 2 runs (91 atoms): 295 to 519 s each on 16 vCPUs (AMD EPYC, Intel Xeon)."]}